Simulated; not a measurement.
{"material": "PbTi₀.₂₅Ge₀.₇₅O₃/K₀.₅Ag₀.₅SbO₃ on PbTi₀.₂₅Ge₀.₇₅O₃(001)", "family": "junctions of perovskite oxides", "design": {"substrate": "PbTi0.25Ge0.75O3", "face": "001", "first": "PbTi0.25Ge0.75O3", "second": "K0.5Ag0.5SbO3"}, "junction": "PbTi₀.₂₅Ge₀.₇₅O₃/K₀.₅Ag₀.₅SbO₃ on PbTi₀.₂₅Ge₀.₇₅O₃(001)", "structure": "perovskite", "substrate": "PbTi₀.₂₅Ge₀.₇₅O₃", "face": "(001)", "method": {"program": "dft", "version": "0.2.0 for most permittivities and relaxations of superlattices", "settings": "PAW at 520 eV. Each layer is relaxed in r²SCAN as a strained bulk crystal. Its band edges are those of a dielectric-dependent hybrid, which is PBE0 with its share of exact exchange set once to the inverse of the layer's electronic permittivity in r²SCAN. r²SCAN adds the shifts from a finer k-mesh and from spin–orbit coupling. The potentials at the atoms of an r²SCAN superlattice line up the two layers, whose middles are held while the interfaces relax, and the barriers are the mean of its two interfaces'."}, "check_against_measurements": {"summary": "The barrier for holes was compared with five measured junctions (Schafranek et al., 2011; Treske et al., 2015; Baniecki et al., 2017; Kim et al., 2019; Hoffmann et al., 2026), which are too few for a verdict. Two of the five are photoemission values that their authors think 0.3 and 0.4 eV too small, and two more junctions were left out since laboratories disagree. Its mean error was 0.58 eV in a value, more than the measured values' mean size of 0.34 eV, and 0.43 eV in a change between two junctions, which beats predicting no change (0.73 eV) only through one of the five. Two barriers calculated as 1.1 eV were measured as 0.16 and 0.30 eV, and one calculated as −0.54 eV as 0.15 eV. HSE06, which hadn't been chosen beforehand, did better on the same five, with 0.37 eV in a value and 0.16 eV in a change. The barrier for electrons did worse than predicting no change, with a mean error of 1.2 eV on six junctions, whose values were derived from valence offsets and gaps, or from tunnelling fits that their authors call underestimates (Kim et al., 2017 and 2019; Cho et al., 2021). Alloys and the gaps are unchecked.", "properties": {"barrier for holes": {"bar": "missed, with too few cases, an error in a change of 0.43 eV, against a bar of 0.35 and 0.73 for predicting no change, and an error in a value of 0.58 eV, against a bar of 0.17", "least_change_taken_as_resolved": "0.75 eV"}}, "failed": {"barrier for electrons": "an error in a change of 0.83 eV, against a bar of 0.13 and 0.27 for predicting no change"}}, "warnings": "An alloy is one small ordered cell, the interfaces are undoped, and the atoms don't vibrate. Whether a layer could be grown, or would relax its strain, separate or take another structure, is untested. Each bulk layer keeps a centre of inversion, so a ferroelectric is calculated unpolarised. The superlattice's free planes can polarise. In five junctions with a titanate, barring their moves in the plane changed the r²SCAN line-up by up to 0.05 eV. Relaxed in the DFT code's r²SCAN, eleven alloys' lattice constants lay from 0.1% below to 0.8% above the interpolated ones, so an alloy's strains can be out by that much. Two B cations in equal amounts are in rock-salt order, whose gap may be far from a random alloy's. The layers share an AO plane at one interface and a BO₂ plane at the other, and the barriers are the mean of the two. Those planes leave no charge even where the cations' valences differ, so any electron gas is left out.", "definitions": "The barrier for electrons is the second layer's conduction edge less the first's, and that for holes is the first's valence edge less the second's. Of the four methods, the last is the result, and the only one that the check against measurements speaks of. The substrate only sets the lattice in the plane. Strain is positive under tension, against a lattice that in an alloy is interpolated linearly between calculated ones.", "barriers_from_the_first_layer_into_the_second_eV": {"r²SCAN": {"electrons": -1.901, "holes": -0.011}, "HSE06": {"electrons": -2.232, "holes": 0.426}, "dielectric-dependent hybrid": {"electrons": -2.041, "holes": 0.488}, "that hybrid with spin–orbit coupling": {"electrons": -1.991, "holes": 0.443}}, "calculated_alignment": "staggered (type II)", "layers": [{"material": "PbTi₀.₂₅Ge₀.₇₅O₃", "is_an_ordered_model_of_an_alloy": true, "strains_along_the_cell_vectors_in_the_plane_percent": [0.0, 0.0], "principal_strains_in_the_plane_percent": [0.0, 0.0], "strain_along_the_growth_percent": -0.01, "mean_bonds_A": {"Ti–O": 1.972, "Ge–O": 1.918}, "mean_B_O_B_angles_degrees": {"in the plane": 179.9, "across the plane": 180.0}, "electronic_permittivity_r2scan": 6.26, "share_of_exact_exchange": 0.16, "orbitals_of_the_edges_r2scan": {"valence": {"O 2p": 0.652, "Ge 4p": 0.01, "Pb 6s": 0.334}, "conduction": {"O 2s": 0.147, "O 2p": 0.2, "Ti 4s": 0.017, "Ti 3d": 0.028, "Ge 4s": 0.573, "Pb 6s": 0.007, "Pb 6p": 0.024}}, "gap_eV": {"r²SCAN": 2.103, "HSE06": 2.835, "dielectric-dependent hybrid": 2.815, "that hybrid with spin–orbit coupling": 2.773}, "structure_before_relaxing_A": {"symbols": ["O", "O", "O", "O", "O", "O", "O", "O", "O", "O", "O", "O", "Ti", "Ge", "Ge", "Ge", "Pb", "Pb", "Pb", "Pb"], "cell": [[5.464, 0.0, 0.0], [0.0, 5.464, 0.0], [0.0, 0.0, 7.728]], "positions": [[1.2294, 1.5026, -0.193182], [3.9614, 1.2294, 0.193182], [1.5026, 4.2346, -0.193182], [4.2346, 3.9614, 0.193182], [0.273226, 0.0, 1.932], [2.458774, 2.732, 1.932], [1.2294, 1.5026, 4.057182], [3.9614, 1.2294, 3.670818], [1.5026, 4.2346, 4.057182], [4.2346, 3.9614, 3.670818], [-0.273226, 0.0, 5.796], [3.005226, 2.732, 5.796], [0.0, 0.0, 0.0], [2.732, 2.732, 0.0], [0.0, 0.0, 3.864], [2.732, 2.732, 3.864], [2.732, 0.0, 1.932], [0.0, 2.732, 1.932], [2.732, 0.0, 5.796], [0.0, 2.732, 5.796]]}, "structure_after_relaxing_A": {"symbols": ["O", "O", "O", "O", "O", "O", "O", "O", "O", "O", "O", "O", "Ti", "Ge", "Ge", "Ge", "Pb", "Pb", "Pb", "Pb"], "cell": [[5.464, 0.0, 0.0], [0.0, 5.464, 0.0], [1.6e-05, 4.2e-05, 7.727331]], "positions": [[1.391676, 1.39118, 7.726964], [4.072876, 1.391666, 0.000367], [1.39114, 4.072376, 7.726965], [4.07234, 4.072863, 0.000367], [0.000554, 3e-05, 1.981875], [2.731147, 2.732057, 1.957883], [1.366627, 1.3685, 3.864167], [4.095524, 1.366628, 3.863149], [1.368492, 4.097415, 3.864182], [4.097389, 4.095542, 3.863164], [5.463461, 1.2e-05, 5.745456], [2.732869, 2.731985, 5.769449], [-0.0, -0.0, -0.0], [2.732, 2.732, -0.0], [8e-06, 2.1e-05, 3.863666], [2.732008, 2.732021, 3.863666], [2.732195, -5.4e-05, 1.962205], [0.000268, 2.731951, 1.962172], [2.73182, 9.6e-05, 5.765127], [-0.000252, 2.732092, 5.765159]]}}, {"material": "K₀.₅Ag₀.₅SbO₃", "is_an_ordered_model_of_an_alloy": true, "strains_along_the_cell_vectors_in_the_plane_percent": [-1.8, -1.8], "principal_strains_in_the_plane_percent": [-1.8, -1.8], "strain_along_the_growth_percent": 1.37, "mean_bonds_A": {"Sb–O": 1.983}, "mean_B_O_B_angles_degrees": {"in the plane": 159.1, "across the plane": 162.4}, "electronic_permittivity_r2scan": 5.18, "share_of_exact_exchange": 0.193, "orbitals_of_the_edges_r2scan": {"valence": {"O 2p": 0.399, "Ag 4d": 0.593}, "conduction": {"O 2s": 0.163, "O 2p": 0.439, "Sb 5s": 0.281, "K 4s": 0.027, "Ag 5s": 0.039, "Ag 4d": 0.049}}, "gap_eV": {"r²SCAN": 0.19, "HSE06": 1.029, "dielectric-dependent hybrid": 1.262, "that hybrid with spin–orbit coupling": 1.225}, "structure_before_relaxing_A": {"symbols": ["O", "O", "O", "O", "O", "O", "O", "O", "O", "O", "O", "O", "Sb", "Sb", "Sb", "Sb", "K", "Ag", "K", "Ag"], "cell": [[5.464, 0.0, 0.0], [0.0, 5.464, 0.0], [0.0, 0.0, 7.954085]], "positions": [[1.2294, 1.5026, -0.198869], [3.9614, 1.2294, 0.198869], [1.5026, 4.2346, -0.198869], [4.2346, 3.9614, 0.198869], [0.273176, 0.0, 1.988521], [2.458824, 2.732, 1.988521], [1.2294, 1.5026, 4.175912], [3.9614, 1.2294, 3.778173], [1.5026, 4.2346, 4.175912], [4.2346, 3.9614, 3.778173], [-0.273176, 0.0, 5.965564], [3.005176, 2.732, 5.965564], [0.0, 0.0, 0.0], [2.732, 2.732, 0.0], [0.0, 0.0, 3.977042], [2.732, 2.732, 3.977042], [2.732, 0.0, 1.988521], [0.0, 2.732, 1.988521], [2.732, 0.0, 5.965564], [0.0, 2.732, 5.965564]]}, "structure_after_relaxing_A": {"symbols": ["O", "O", "O", "O", "O", "O", "O", "O", "O", "O", "O", "O", "Sb", "Sb", "Sb", "Sb", "K", "Ag", "K", "Ag"], "cell": [[5.464, 0.0, 0.0], [0.0, 5.464, 0.0], [0.0, 0.0, 7.97598]], "positions": [[1.167594, 1.564378, 7.657432], [3.894577, 1.162651, 0.002593], [1.569423, 4.301349, 7.973387], [4.296406, 3.899622, 0.318549], [0.146143, 0.271212, 1.993995], [2.457065, 2.589041, 1.993995], [1.167594, 1.564378, 4.306539], [3.894577, 1.162651, 3.985397], [1.569423, 4.301349, 3.990583], [4.296406, 3.899622, 3.669441], [5.317857, -0.271212, 5.981985], [3.006935, 2.874959, 5.981985], [0.0, -0.0, -0.0], [2.732, 2.732, -0.0], [0.0, -0.0, 3.98799], [2.732, 2.732, 3.98799], [2.781311, -0.050637, 1.993995], [0.034872, 2.6958, 1.993995], [2.682689, 0.050637, 5.981985], [-0.034872, 2.7682, 5.981985]]}}], "superlattice": {"thicknesses_A": {"K₀.₅Ag₀.₅SbO₃": 21.9, "PbTi₀.₂₅Ge₀.₇₅O₃": 25.1}, "atoms_held": [1, 3, 6, 8, 11, 14, 17, 20, 23, 26, 29, 31, 34, 36, 39, 42, 45, 48, 51, 53, 56, 59, 63, 66, 70, 73, 76, 79, 82, 85, 89, 92, 95, 98, 102, 105, 108, 111, 115, 118], "structure_before_relaxing_A": {"symbols": ["O", "O", "O", "O", "O", "O", "O", "O", "O", "O", "O", "O", "O", "O", "O", "O", "O", "O", "O", "O", "O", "O", "O", "O", "O", "O", "O", "O", "O", "O", "O", "O", "O", "Sb", "Sb", "Sb", "Sb", "Sb", "Sb", "Sb", "Sb", "Sb", "Sb", "Sb", "K", "K", "K", "Ag", "Ag", "Ag", "K", "K", "Ag", "Ag", "Ag", "O", "O", "O", "O", "O", "O", "O", "O", "O", "O", "O", "O", "O", "O", "O", "O", "O", "O", "O", "O", "O", "O", "O", "O", "O", "O", "O", "O", "O", "O", "O", "O", "O", "O", "O", "O", "O", "O", "O", "Ti", "Ti", "Ti", "Ge", "Ge", "Ge", "Ge", "Ge", "Ge", "Ge", "Ge", "Ge", "Ge", "Pb", "Pb", "Pb", "Pb", "Pb", "Pb", "Pb", "Pb", "Pb", "Pb", "Pb", "Pb", "Pb"], "cell": [[5.464, 0.0, 0.0], [0.0, 5.464, 0.0], [5.2e-05, 0.000136, 47.047771]], "positions": [[1.167646, 1.564514, 46.729223], [1.167594, 1.564378, 7.657432], [1.167594, 1.564378, 15.633412], [3.894577, 1.162651, 7.978573], [3.894577, 1.162651, 15.954553], [1.569475, 4.301486, 47.045178], [1.569423, 4.301349, 7.973387], [1.569423, 4.301349, 15.949367], [4.296406, 3.899622, 8.294529], [4.296406, 3.899622, 16.270509], [0.146143, 0.271212, 1.993995], [0.146143, 0.271212, 9.969975], [0.146143, 0.271212, 17.945955], [2.457065, 2.589041, 1.993995], [2.457065, 2.589041, 9.969975], [2.457065, 2.589041, 17.945955], [1.167594, 1.564378, 4.306539], [1.167594, 1.564378, 12.282519], [1.167594, 1.564378, 20.258499], [3.894577, 1.162651, 3.985397], [3.894577, 1.162651, 11.961377], [3.894577, 1.162651, 19.937357], [1.569423, 4.301349, 3.990583], [1.569423, 4.301349, 11.966563], [1.569423, 4.301349, 19.942543], [4.296406, 3.899622, 3.669441], [4.296406, 3.899622, 11.645421], [4.296406, 3.899622, 19.621401], [5.317857, 5.192788, 5.981985], [5.317857, 5.192788, 13.957965], [3.006935, 2.874959, 5.981985], [3.006935, 2.874959, 13.957965], [3.006935, 2.874959, 21.933945], [0.0, 0.0, -0.0], [5.464, 5.464, 7.97598], [5.464, 5.464, 15.95196], [2.732, 2.732, 7.97598], [2.732, 2.732, 15.95196], [5.464, 5.464, 3.98799], [5.464, 5.464, 11.96397], [5.464, 5.464, 19.93995], [2.732, 2.732, 3.98799], [2.732, 2.732, 11.96397], [2.732, 2.732, 19.93995], [2.781311, 5.413363, 1.993995], [2.781311, 5.413363, 9.969975], [2.781311, 5.413363, 17.945955], [0.034872, 2.6958, 1.993995], [0.034872, 2.6958, 9.969975], [0.034872, 2.6958, 17.945955], [2.682689, 0.050637, 5.981985], [2.682689, 0.050637, 13.957965], [5.429128, 2.7682, 5.981985], [5.429128, 2.7682, 13.957965], [5.429128, 2.7682, 21.933945], [1.391664, 1.391148, 23.865411], [1.39168, 1.39119, 31.592742], [1.391696, 1.391232, 39.320073], [4.07288, 1.391676, 23.866145], [4.072896, 1.391718, 31.593476], [4.072912, 1.39176, 39.320807], [4.072876, 1.391666, 0.000367], [1.391128, 4.072344, 23.865412], [1.391144, 4.072386, 31.592743], [1.39116, 4.072428, 39.320074], [4.072344, 4.072873, 23.866145], [4.07236, 4.072915, 31.593476], [4.072376, 4.072957, 39.320807], [4.07234, 4.072863, 0.000367], [0.000558, 5.46404, 25.847653], [0.000574, 5.464082, 33.574984], [0.00059, 0.000124, 41.302315], [2.731151, 2.732067, 25.823661], [2.731167, 2.732109, 33.550992], [2.731183, 2.732151, 41.278323], [1.366631, 1.36851, 27.729945], [1.366647, 1.368552, 35.457276], [1.366663, 1.368594, 43.184607], [4.095528, 1.366638, 27.728927], [4.095544, 1.36668, 35.456258], [4.09556, 1.366722, 43.183589], [1.368496, 4.097425, 27.72996], [1.368512, 4.097467, 35.457291], [1.368528, 4.097509, 43.184622], [4.097393, 4.095552, 27.728942], [4.097409, 4.095594, 35.456273], [4.097425, 4.095636, 43.183604], [5.463449, 5.46398, 21.883903], [5.463465, 5.464022, 29.611234], [5.463481, 5.464064, 37.338565], [5.463497, 5.464106, 45.065896], [2.732873, 2.731995, 29.635227], [2.732889, 2.732037, 37.362558], [2.732905, 2.732079, 45.089889], [5.464004, 5.46401, 23.865778], [5.46402, 5.464052, 31.593109], [5.464036, 5.464094, 39.32044], [2.732004, 2.73201, 23.865778], [2.73202, 2.732052, 31.593109], [2.732036, 2.732094, 39.32044], [2.732, 2.732, -0.0], [5.464012, 5.464031, 27.729444], [5.464028, 5.464073, 35.456775], [5.464044, 5.464115, 43.184106], [2.732012, 2.732031, 27.729444], [2.732028, 2.732073, 35.456775], [2.732044, 2.732115, 43.184106], [2.732199, 5.463956, 25.827983], [2.732215, 5.463998, 33.555314], [2.732231, 5.46404, 41.282645], [0.000272, 2.731961, 25.82795], [0.000288, 2.732003, 33.555281], [0.000304, 2.732045, 41.282612], [2.731808, 6.4e-05, 21.903574], [2.731824, 0.000106, 29.630905], [2.73184, 0.000148, 37.358236], [2.731856, 0.00019, 45.085567], [5.463752, 2.732102, 29.630937], [5.463768, 2.732144, 37.358268], [5.463784, 2.732186, 45.085599]]}, "structure_after_relaxing_A": {"symbols": ["O", "O", "O", "O", "O", "O", "O", "O", "O", "O", "O", "O", "O", "O", "O", "O", "O", "O", "O", "O", "O", "O", "O", "O", "O", "O", "O", "O", "O", "O", "O", "O", "O", "Sb", "Sb", "Sb", "Sb", "Sb", "Sb", "Sb", "Sb", "Sb", "Sb", "Sb", "K", "K", "K", "Ag", "Ag", "Ag", "K", "K", "Ag", "Ag", "Ag", "O", "O", "O", "O", "O", "O", "O", "O", "O", "O", "O", "O", "O", "O", "O", "O", "O", "O", "O", "O", "O", "O", "O", "O", "O", "O", "O", "O", "O", "O", "O", "O", "O", "O", "O", "O", "O", "O", "O", "Ti", "Ti", "Ti", "Ge", "Ge", "Ge", "Ge", "Ge", "Ge", "Ge", "Ge", "Ge", "Ge", "Pb", "Pb", "Pb", "Pb", "Pb", "Pb", "Pb", "Pb", "Pb", "Pb", "Pb", "Pb", "Pb"], "cell": [[5.464, 0.0, 0.0], [0.0, 5.464, 0.0], [5.2e-05, 0.000136, 47.047771]], "positions": [[1.347139, 1.438539, 46.879066], [1.167594, 1.564378, 7.657432], [1.169956, 1.563396, 15.634135], [3.894577, 1.162651, 7.978573], [3.897907, 1.165019, 15.95043], [1.484156, 4.143161, 47.002084], [1.569423, 4.301349, 7.973387], [1.568184, 4.29972, 15.946363], [4.296406, 3.899622, 8.294529], [4.297501, 3.900595, 16.264588], [0.123099, 0.24794, 2.03038], [0.146143, 0.271212, 9.969975], [0.143413, 0.268221, 17.936833], [2.491523, 2.617634, 1.97643], [2.457065, 2.589041, 9.969975], [2.462877, 2.596506, 17.942898], [1.15132, 1.578162, 4.292476], [1.167594, 1.564378, 12.282519], [1.1359, 1.60109, 20.229161], [3.877031, 1.145606, 3.976669], [3.894577, 1.162651, 11.961377], [3.851218, 1.119559, 19.951095], [1.580794, 4.318076, 3.979989], [1.569423, 4.301349, 11.966563], [1.616495, 4.349253, 19.965242], [4.313062, 3.886163, 3.669377], [4.296406, 3.899622, 11.645421], [4.327721, 3.871005, 19.628063], [5.315836, 5.191329, 5.991207], [5.317857, 5.192788, 13.957965], [3.00236, 2.873286, 5.976862], [3.006935, 2.874959, 13.957965], [2.938454, 2.866389, 21.911824], [0.009777, -0.003474, 0.08837], [5.464, 5.464, 7.97598], [5.464486, 5.463514, 15.943212], [2.732, 2.732, 7.97598], [2.733679, 2.732657, 15.948303], [5.457954, 5.461142, 4.012411], [5.464, 5.464, 11.96397], [5.467931, 5.465697, 19.919337], [2.730372, 2.733526, 3.964073], [2.732, 2.732, 11.96397], [2.735808, 2.730842, 19.937769], [2.768524, 5.423609, 1.930132], [2.781311, 5.413363, 9.969975], [2.785272, 5.41086, 17.931931], [0.032593, 2.724019, 1.948329], [0.034872, 2.6958, 9.969975], [0.041273, 2.696061, 17.935781], [2.678149, 0.053517, 5.980187], [2.682689, 0.050637, 13.957965], [5.420699, 2.760547, 5.977579], [5.429128, 2.7682, 13.957965], [5.458078, 2.735404, 22.068531], [1.395333, 1.401072, 23.797444], [1.39168, 1.39119, 31.592742], [1.3897, 1.39261, 39.30533], [4.060005, 1.383509, 23.897946], [4.072896, 1.391718, 31.593476], [4.069711, 1.391714, 39.325563], [3.995458, 1.310462, -0.036739], [1.408542, 4.085301, 23.877601], [1.391144, 4.072386, 31.592743], [1.392214, 4.072137, 39.322736], [4.051768, 4.101195, 23.988707], [4.07236, 4.072915, 31.593476], [4.069569, 4.070851, 39.342983], [4.187707, 3.946787, 0.174679], [0.035583, 5.49211, 25.854325], [0.000574, 5.464082, 33.574984], [0.024021, 0.027758, 41.295469], [2.677196, 2.690739, 25.837035], [2.731167, 2.732109, 33.550992], [2.695538, 2.710357, 41.298613], [1.364782, 1.367325, 27.777347], [1.366647, 1.368552, 35.457276], [1.363304, 1.358353, 43.252246], [4.094351, 1.365263, 27.734161], [4.095544, 1.36668, 35.456258], [4.112191, 1.371176, 43.182463], [1.364112, 4.093117, 27.743713], [1.368512, 4.097467, 35.457291], [1.353216, 4.101117, 43.187785], [4.094686, 4.094654, 27.703249], [4.097409, 4.095594, 35.456273], [4.093802, 4.115719, 43.117094], [5.349126, 5.303877, 21.888276], [5.449732, 5.451945, 29.616232], [5.463481, 5.464064, 37.338565], [5.397128, 5.400242, 45.108781], [2.747249, 2.741357, 29.640471], [2.732889, 2.732037, 37.362558], [2.812303, 2.804067, 45.105469], [5.451372, 5.450289, 23.867292], [5.46402, 5.464052, 31.593109], [5.470376, 5.467622, 39.31959], [2.7383, 2.73682, 23.886515], [2.73202, 2.732052, 31.593109], [2.731319, 2.72951, 39.322324], [2.722064, 2.711796, 0.108798], [5.468344, 5.467106, 27.73415], [5.464028, 5.464073, 35.456775], [5.461508, 5.457891, 43.173133], [2.729449, 2.730715, 27.737899], [2.732028, 2.732073, 35.456775], [2.734958, 2.732804, 43.209676], [2.738777, 5.471447, 25.860028], [2.732215, 5.463998, 33.555314], [2.741326, 5.452494, 41.2807], [0.014536, 2.731509, 25.819771], [0.000288, 2.732003, 33.555281], [0.005768, 2.726162, 41.285625], [2.728968, -0.000188, 22.107341], [2.732963, 0.001909, 29.63843], [2.73184, 0.000148, 37.358236], [2.719635, -0.004834, 45.0741], [5.462107, 2.734946, 29.629741], [5.463768, 2.732144, 37.358268], [5.441729, 2.725783, 45.093379]]}}, "run_times": ["r²SCAN relaxation of a strained layer in the DFT code, 4 runs (20 atoms): 59 to 83 s each on 16 vCPUs (Intel Xeon).", "r²SCAN bands and permittivity of a strained layer in the DFT code, 2 runs (20 atoms): 161 to 197 s each on 16 vCPUs (Intel Xeon).", "r²SCAN, HSE06, dielectric-dependent hybrid and spin–orbit levels of a strained layer in the DFT code, 2 runs (20 atoms): 171 to 230 s each on 16 vCPUs (Intel Xeon).", "r²SCAN relaxation of the superlattice (120 atoms): 443 s on 16 vCPUs (Intel Xeon)."]}